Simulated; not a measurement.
{"material": "amorphous SiO₂/largely crystalline HfO₂ with an oxide layer of 75% Sr and 25% Ge", "family": "dipole layers between amorphous silica and largely crystalline hafnia", "design": {"dopant": "Ge", "codopant": "Sr", "share": 75}, "added_cations_1e14_per_cm2": {"Ge": 1.81, "Sr": 5.44}, "method": "Learned potentials made this structure. NEP89 quenched the two films, and PET-MAD relaxed them, and then, with every mass set to 25 u, melted the middle of the stack at 5000 K, held it at 3200 K for 4.5 ps, cooled it to 1400 K in 9 ps and then to 100 K, and relaxed it. r²SCAN at 500 eV (PAW, Γ point, dipole correction) then relaxed it for up to 12 steps, towards 0.12 eV/Å. Atoms tagged 0 stayed where the potentials put them, and those tagged 2 moved as one body. The undoped stacks' and crystalline oxides' values were calculated beforehand in the DFT code, with the same PAW files. A threshold shift is the vacuum step of a blank, which is the same stack with a layer of HfO₂, less this stack's.", "check_against_measurements": "This method missed its check: for six elements, differences between mean shifts were 0.32 V off, where 0.25 was allowed and predicting no change gives 0.44. That supports a large change's direction, and not its size. The other quantities are unchecked. No measured shift was compared for Ge. Measured with Sr alone, in other stacks: the most negative of five caps of unknown dose (Kirsch et al., Applied Physics Letters, 2008), whose shifts were 0.25 to 0.6 V in size (Sivasubramani et al., VLSI Symposium 2007).", "limits": "There is no silicon channel, gate metal or fixed charge, and the layer was put at the interface by hand. The potentials have no explicit long-range electrostatics. PET-MAD's energies favour large dipoles more than r²SCAN's do, so it probably exaggerates differences between layers. The slab's free faces can set its gap. The melt's height is fixed by an assumed volume for each oxide, which the added thickness mostly repeats.", "note": "This is one small glass. Its step scatters from glass to glass by 0.6 to 1.2 V, depending on the layer, so only the mean of many is a prediction. A state's shares are as the DFT code divides it among the atoms, and another division would give other shares.", "zero_of_the_shifts": "The blank only adds HfO₂ to HfO₂, which should shift nothing, yet its vacuum step lies 0.26 ± 0.05 V from that of the stack with no layer, for an unknown cause. So the zero of these shifts is unsure by about that much, and those from the blank were mostly more negative than the measured ones.", "threshold_shift_of_all_cells_V": {"mean": -0.923, "standard_error": 0.083, "cells": 128, "mean_from_the_stack_with_no_layer": -0.659}, "r2SCAN": {"vacuum_step_hafnia_less_silica_eV": -0.763, "slab_gap_eV": 3.233, "highest_filled_state_shares": {"Si": 0.02, "O": 0.95, "Hf": 0.0, "Sr": 0.03, "Ge": 0.0}, "lowest_empty_state_shares": {"Si": 0.0, "O": 0.44, "Hf": 0.55, "Sr": 0.0, "Ge": 0.0}, "threshold_shift_V": -0.765, "largest_force_left_eV_per_angstrom": 0.095, "dopants": {"Ge": {"effective_coordination_number": 4.39, "oxygen_bond_angstrom": 1.792, "share_of_its_oxygens_on_Si": 0.0, "share_of_its_oxygens_on_Hf": 0.89}, "Sr": {"effective_coordination_number": 4.91, "oxygen_bond_angstrom": 2.509, "share_of_its_oxygens_on_Si": 0.35, "share_of_its_oxygens_on_Hf": 0.65}}, "Si_O_Si_bridges": 45, "oxygens_on_one_Si": 6, "O_O_bonds": 0}, "structure_from_the_learned_potentials": {"cell_angstrom": [10.5, 10.5, 29.0], "elements": "Si O O O O O O O O O Si O Si O O Si Si Si O O O O Si O O O O O Si O O Si O O O Si Si O O O O O O O O Si O Si O O Si Si Si O Si Si Si Si O O Si O O Si O O O Si O O Si O O O Hf Hf Hf O O Hf Hf O O O O Hf O O O Hf O O Hf O O O Hf O O Hf Hf Hf O Hf O O O O Hf O Hf O O O Hf Hf O O O O Hf O Hf O Hf O O O O Hf O O O O O O O Hf O O O O Hf Hf O Sr O O Sr O O Sr O Ge O Sr Sr Ge O Sr O O", "tags": "101111111000101100001001001001001111110001001000101111111000110011000111211211111111222211121212121221211221222221112122212122121222112111211222111111111111111111", "positions_angstrom": [[6.825, 4.166, 11.496], [1.604, 3.578, 8.551], [9.141, 1.662, 9.345], [0.063, 3.466, 10.716], [7.485, 5.607, 12.056], [8.138, 9.78, 9.848], [6.884, 0.398, 11.97], [5.911, 4.594, 10.202], [5.585, 9.228, 10.392], [5.848, 6.997, 8.913], [1.526, 3.075, 7.017], [8.261, 9.441, 5.286], [9.36, 2.393, 10.733], [1.726, 1.472, 6.952], [9.768, 6.834, 11.957], [0.499, 7.83, 11.541], [8.939, 3.014, 5.932], [4.393, 4.19, 6.959], [9.164, 0.213, 7.409], [5.529, 4.785, 5.901], [3.895, 0.743, 10.437], [5.599, 0.946, 6.115], [9.341, 0.075, 5.792], [0.142, 9.265, 12.285], [7.541, 5.536, 7.471], [2.897, 3.779, 6.354], [4.218, 1.752, 12.853], [0.413, 10.182, 5.53], [8.28, 0.438, 8.73], [1.929, 7.334, 12.075], [4.138, 5.215, 8.192], [7.196, 8.347, 5.918], [1.787, 5.279, 10.566], [7.575, 8.266, 11.837], [0.882, 0.068, 10.082], [0.548, 0.242, 11.671], [1.482, 9.239, 9.352], [6.275, 3.41, 12.766], [1.435, 9.415, 7.77], [3.192, 10.084, 5.882], [8.231, 4.339, 5.229], [7.664, 0.242, 14.604], [5.116, 2.912, 7.655], [6.744, 0.899, 8.445], [8.31, 6.726, 9.737], [7.1, 5.345, 5.911], [7.702, 2.66, 6.956], [7.386, 6.855, 8.414], [2.99, 8.914, 9.83], [7.171, 6.848, 5.231], [1.551, 3.747, 10.146], [4.966, 5.751, 9.511], [3.203, 1.53, 11.685], [8.08, 3.282, 11.01], [4.295, 9.881, 9.697], [8.23, 6.862, 11.347], [7.013, 9.623, 11.052], [1.708, 10.411, 6.514], [7.702, 8.119, 7.448], [9.097, 1.572, 5.141], [2.77, 5.141, 14.621], [6.293, 2.384, 15.283], [4.488, 10.1, 8.111], [6.295, 1.896, 7.253], [0.547, 8.039, 9.933], [9.832, 1.299, 11.866], [5.653, 8.899, 5.936], [4.717, 10.113, 6.502], [10.487, 3.394, 6.443], [2.608, 2.85, 10.944], [2.781, 6.003, 11.629], [4.086, 6.343, 10.729], [4.739, 6.055, 23.859], [0.898, 6.052, 20.259], [5.291, 9.442, 18.483], [6.178, 9.558, 22.332], [7.839, 1.456, 16.163], [6.224, 2.552, 20.28], [9.071, 6.012, 15.211], [7.998, 0.972, 19.585], [2.118, 7.732, 19.647], [6.543, 10.11, 16.951], [5.08, 3.991, 18.438], [5.907, 5.584, 20.25], [2.297, 6.057, 23.808], [0.927, 2.557, 22.327], [9.99, 9.557, 23.859], [5.063, 0.808, 22.041], [3.386, 6.162, 19.231], [7.198, 4.276, 19.315], [9.149, 7.746, 17.878], [10.312, 7.807, 22.044], [6.0, 1.257, 13.629], [5.064, 7.806, 22.046], [10.452, 9.601, 16.001], [10.313, 4.308, 22.043], [10.4, 9.632, 17.944], [2.297, 2.558, 23.8], [6.447, 10.065, 20.035], [8.843, 4.306, 23.436], [6.18, 2.557, 22.337], [10.391, 4.275, 19.761], [9.99, 6.056, 23.859], [8.084, 7.81, 19.639], [1.135, 9.56, 20.228], [5.063, 4.306, 22.045], [2.339, 0.805, 21.845], [8.766, 2.993, 19.725], [0.928, 6.058, 22.333], [2.297, 9.561, 23.806], [3.591, 4.305, 23.433], [7.548, 2.56, 23.815], [7.591, 4.302, 21.852], [1.421, 0.577, 18.065], [4.04, 4.585, 20.147], [9.142, 5.87, 17.124], [7.591, 0.812, 21.852], [0.967, 2.665, 20.208], [7.59, 7.807, 21.851], [4.738, 9.556, 23.856], [3.591, 0.805, 23.431], [7.371, 4.992, 17.397], [6.177, 6.056, 22.335], [9.182, 2.773, 15.511], [3.592, 7.805, 23.434], [7.548, 9.56, 23.806], [8.98, 9.613, 19.676], [2.341, 4.308, 21.847], [6.812, 1.983, 18.084], [8.842, 7.806, 23.435], [9.991, 2.556, 23.856], [10.312, 0.806, 22.041], [8.665, 5.744, 19.61], [6.629, 7.702, 15.248], [4.738, 2.554, 23.859], [3.6, 2.57, 19.867], [4.964, 10.142, 14.439], [2.524, 0.623, 19.662], [7.548, 6.058, 23.808], [1.896, 6.47, 14.908], [0.024, 4.556, 17.803], [2.34, 7.806, 21.85], [0.928, 9.557, 22.331], [8.843, 0.806, 23.435], [9.108, 0.856, 17.842], [0.76, 2.471, 16.641], [3.077, 5.148, 12.935], [1.918, 0.723, 12.35], [5.011, 6.236, 17.246], [1.386, 8.145, 17.911], [4.224, 5.126, 15.321], [2.215, 8.663, 15.575], [1.801, 3.848, 14.903], [5.131, 2.226, 18.803], [3.569, 9.25, 19.589], [8.814, 8.581, 14.504], [10.251, 4.424, 13.874], [5.775, 9.16, 15.624], [4.263, 0.801, 18.292], [6.547, 4.767, 14.764], [6.394, 7.75, 18.714], [4.422, 8.588, 16.749]]}, "structure_after_r2SCAN": {"cell_angstrom": [10.5, 10.5, 29.0], "elements": "Si O O O O O O O O O Si O Si O O Si Si Si O O O O Si O O O O O Si O O Si O O O Si Si O O O O O O O O Si O Si O O Si Si Si O Si Si Si Si O O Si O O Si O O O Si O O Si O O O Hf Hf Hf O O Hf Hf O O O O Hf O O O Hf O O Hf O O O Hf O O Hf Hf Hf O Hf O O O O Hf O Hf O O O Hf Hf O O O O Hf O Hf O Hf O O O O Hf O O O O O O O Hf O O O O Hf Hf O Sr O O Sr O O Sr O Ge O Sr Sr Ge O Sr O O", "tags": "101111111000101100001001001001001111110001001000101111111000110011000111211211111111222211121212121221211221222221112122212122121222112111211222111111111111111111", "positions_angstrom": [[6.843, 4.252, 11.462], [1.604, 3.578, 8.551], [9.098, 1.697, 9.336], [0.093, 3.44, 10.704], [7.461, 5.702, 12.041], [8.137, 9.782, 9.841], [6.869, 0.5, 11.906], [5.91, 4.628, 10.177], [5.572, 9.257, 10.398], [5.848, 6.997, 8.913], [1.526, 3.075, 7.017], [8.261, 9.441, 5.286], [9.341, 2.434, 10.722], [1.726, 1.472, 6.952], [9.765, 6.903, 11.942], [0.486, 7.903, 11.517], [8.939, 3.014, 5.932], [4.393, 4.19, 6.959], [9.164, 0.213, 7.409], [5.529, 4.785, 5.901], [3.88, 0.792, 10.402], [5.599, 0.946, 6.115], [9.341, 0.075, 5.792], [0.157, 9.341, 12.259], [7.541, 5.536, 7.471], [2.897, 3.779, 6.354], [4.2, 1.88, 12.801], [0.413, 10.182, 5.53], [8.28, 0.438, 8.73], [1.915, 7.409, 12.031], [4.138, 5.215, 8.192], [7.196, 8.347, 5.918], [1.736, 5.336, 10.569], [7.576, 8.349, 11.847], [0.87, 0.125, 10.042], [0.537, 0.32, 11.627], [1.473, 9.278, 9.349], [6.28, 3.518, 12.731], [1.435, 9.415, 7.77], [3.192, 10.084, 5.882], [8.231, 4.339, 5.229], [7.73, 0.634, 14.511], [5.116, 2.912, 7.655], [6.744, 0.899, 8.445], [8.311, 6.769, 9.738], [7.1, 5.345, 5.911], [7.702, 2.66, 6.956], [7.386, 6.855, 8.414], [2.974, 8.953, 9.845], [7.171, 6.848, 5.231], [1.552, 3.798, 10.135], [4.953, 5.77, 9.498], [3.209, 1.622, 11.631], [8.109, 3.396, 10.975], [4.284, 9.911, 9.701], [8.223, 6.949, 11.345], [6.997, 9.692, 11.041], [1.708, 10.411, 6.514], [7.702, 8.119, 7.448], [9.097, 1.572, 5.141], [2.876, 5.417, 14.619], [6.196, 2.63, 15.236], [4.488, 10.1, 8.111], [6.295, 1.896, 7.253], [0.513, 8.093, 9.912], [9.772, 1.307, 11.833], [5.653, 8.899, 5.936], [4.717, 10.113, 6.502], [10.487, 3.394, 6.443], [2.681, 2.961, 10.884], [2.763, 6.075, 11.596], [4.057, 6.387, 10.68], [4.834, 6.626, 23.751], [0.976, 6.618, 20.151], [5.346, 9.958, 18.422], [6.273, 10.129, 22.225], [7.832, 1.862, 16.066], [6.311, 3.108, 20.174], [9.206, 6.548, 15.153], [8.086, 1.519, 19.49], [2.21, 8.274, 19.549], [6.583, 10.543, 16.845], [5.189, 4.522, 18.342], [5.979, 6.143, 20.146], [2.393, 6.628, 23.7], [1.023, 3.128, 22.22], [10.085, 10.128, 23.751], [5.158, 1.379, 21.934], [3.472, 6.705, 19.13], [7.282, 4.839, 19.246], [9.216, 8.302, 17.785], [10.407, 8.378, 21.937], [6.013, 1.489, 13.558], [5.16, 8.377, 21.938], [10.533, 10.084, 15.894], [10.409, 4.879, 21.935], [10.479, 10.146, 17.84], [2.393, 3.128, 23.693], [6.531, 10.598, 19.949], [8.939, 4.876, 23.328], [6.276, 3.128, 22.23], [10.477, 4.833, 19.659], [10.085, 6.627, 23.751], [8.158, 8.38, 19.548], [1.215, 10.111, 20.124], [5.159, 4.877, 21.937], [2.434, 1.376, 21.738], [8.846, 3.539, 19.609], [1.024, 6.629, 22.225], [2.393, 10.132, 23.698], [3.687, 4.876, 23.326], [7.644, 3.131, 23.707], [7.687, 4.873, 21.744], [1.492, 1.096, 17.967], [4.119, 5.132, 20.046], [9.207, 6.414, 17.059], [7.686, 1.383, 21.744], [1.054, 3.228, 20.091], [7.686, 8.378, 21.743], [4.834, 10.127, 23.749], [3.687, 1.376, 23.323], [7.466, 5.489, 17.311], [6.273, 6.627, 22.227], [9.046, 3.306, 15.376], [3.688, 8.376, 23.327], [7.643, 10.131, 23.698], [9.069, 10.176, 19.581], [2.437, 4.879, 21.739], [6.865, 2.423, 17.988], [8.938, 8.377, 23.327], [10.087, 3.126, 23.748], [10.407, 1.377, 21.933], [8.745, 6.306, 19.515], [6.69, 8.052, 15.301], [4.834, 3.125, 23.752], [3.681, 3.122, 19.761], [4.996, 10.361, 14.339], [2.596, 1.182, 19.555], [7.644, 6.629, 23.7], [1.97, 6.747, 14.825], [0.08, 5.088, 17.7], [2.436, 8.377, 21.743], [1.024, 10.128, 22.223], [8.939, 1.377, 23.328], [9.172, 1.37, 17.708], [0.665, 2.901, 16.578], [3.088, 5.276, 12.924], [1.893, 0.856, 12.29], [5.152, 6.716, 17.137], [1.465, 8.663, 17.812], [4.351, 5.492, 15.253], [2.26, 8.997, 15.48], [1.913, 4.15, 14.976], [5.212, 2.76, 18.71], [3.642, 9.796, 19.519], [8.852, 8.998, 14.458], [10.445, 4.985, 13.898], [5.802, 9.499, 15.602], [4.343, 1.326, 18.219], [6.67, 4.949, 14.737], [6.473, 8.279, 18.641], [4.438, 9.025, 16.74]]}, "run_times": ["melt and quench of 2 cells with the learned potential PET-MAD, 64 runs (162 atoms): 2,434 to 6,188 s each on 4 vCPUs (AMD EPYC, Intel Xeon).", "r²SCAN relaxation, 128 runs (162 atoms): 106 to 1,242 s each on 16 vCPUs (AMD EPYC, Intel Xeon).", "HSE06 single point, 4 runs (162 atoms): 413 to 866 s each on 16 vCPUs (AMD EPYC, Intel Xeon)."]}